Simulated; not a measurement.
{"material": "amorphous SiO₂/largely crystalline HfO₂ with an oxide layer of 50% Cs and 50% Gd", "family": "dipole layers between amorphous silica and largely crystalline hafnia", "design": {"dopant": "Gd", "codopant": "Cs", "share": 50}, "added_cations_1e14_per_cm2": {"Cs": 3.63, "Gd": 3.63}, "method": "Learned potentials made this structure. NEP89 quenched the two films, and PET-MAD relaxed them, and then, with every mass set to 25 u, melted the middle of the stack at 5000 K, held it at 3200 K for 4.5 ps, cooled it to 1400 K in 9 ps and then to 100 K, and relaxed it. r²SCAN in VASP at 420 eV (PAW, Γ point, dipole correction) then relaxed it for up to 12 steps, towards 0.12 eV/Å. Atoms tagged 0 stayed where the potentials put them, and those tagged 2 moved as one body. A threshold shift is the vacuum step of a blank, which is the same stack with a layer of HfO₂, less this stack's. The learned potential is poor for open 4f shells, so it melted Y in place of Gd, and only the DFT relaxation tells the two apart. There Gd is trivalent, with its 4f electrons held in the core, so their levels are left out of the gap. Our DFT code has no PAW file of Eu, Gd or Yb with 4f in the core, so VASP calculated these cells. The undoped ones are our DFT code's.", "check_against_measurements": "This method missed its check: for six elements, differences between mean shifts were 0.32 V off, where 0.25 was allowed and predicting no change gives 0.44. That supports a large change's direction, and not its size. The other quantities are unchecked. No measured shift was compared for Cs. Measured with Gd alone, in other stacks: about −0.35 V from a cap of unknown dose, though +0.11 V without the gate's silicon overlayer (Caraveo-Frescas et al., Applied Physics Letters, 2012).", "limits": "There is no silicon channel, gate metal or fixed charge, and the layer was put at the interface by hand. The potentials have no explicit long-range electrostatics. PET-MAD's energies favour large dipoles more than r²SCAN's do, so it probably exaggerates differences between layers. The slab's free faces can set its gap. The melt's height is fixed by an assumed volume for each oxide, which the added thickness mostly repeats.", "note": "This is one small glass. Its step scatters from glass to glass by 0.6 to 1.2 V, depending on the layer, so only the mean of many is a prediction. A state's shares are of its weight inside VASP's PAW spheres, and another division would give other shares.", "zero_of_the_shifts": "The blank only adds HfO₂ to HfO₂, which should shift nothing, yet its vacuum step lies 0.26 ± 0.05 V from that of the stack with no layer, for an unknown cause. So the zero of these shifts is unsure by about that much, and those from the blank were mostly more negative than the measured ones.", "threshold_shift_of_all_cells_V": {"mean": -1.103, "standard_error": 0.09, "cells": 126, "mean_from_the_stack_with_no_layer": -0.842}, "r2SCAN": {"vacuum_step_hafnia_less_silica_eV": -0.442, "slab_gap_eV": 4.17, "highest_filled_state_shares": {"O": 0.95, "Si": 0.0, "Hf": 0.05, "Cs": 0.0, "Gd": 0.0}, "lowest_empty_state_shares": {"O": 0.16, "Si": 0.0, "Hf": 0.84, "Cs": 0.0, "Gd": 0.01}, "threshold_shift_V": -0.927, "largest_force_left_eV_per_angstrom": 0.246, "dopants": {"Cs": {"effective_coordination_number": 6.56, "oxygen_bond_angstrom": 3.143, "share_of_its_oxygens_on_Si": 0.58, "share_of_its_oxygens_on_Hf": 0.5}, "Gd": {"effective_coordination_number": 6.12, "oxygen_bond_angstrom": 2.329, "share_of_its_oxygens_on_Si": 0.35, "share_of_its_oxygens_on_Hf": 0.74}}, "Si_O_Si_bridges": 44, "oxygens_on_one_Si": 8, "O_O_bonds": 0}, "structure_from_the_learned_potentials": {"cell_angstrom": [10.5, 10.5, 30.0], "elements": "O O Si O O O O Si Si O O Si O O O Si O O Si Si Si O O Si O O O Si O O Si Si O O O O O Si Si O O O Si Si O O Si O O Si O O O O O O O O O Si O Si Si O O O O Si Si O O Si Hf O O O Hf Hf O O O Hf O Hf O Hf Hf O O Hf Hf O O O O Hf O O O O Hf Hf O Hf Hf O O O O O O O O O Hf Hf Hf Hf O O O O O Hf O O Hf O O O O Hf O O O Hf Hf O O O Hf O O O Cs Gd O Gd O O O O Gd Cs O Cs Cs O Gd O", "tags": "1000101110101100011011011111001100111011010100010001010111100101000010001122121211112122222221222112121221121122111212221221111111121222112212211111111111111111", "positions_angstrom": [[9.846, 2.087, 11.414], [0.514, 7.755, 8.219], [7.578, 5.099, 6.258], [5.448, 2.96, 7.612], [0.075, 10.065, 11.006], [6.96, 9.418, 6.04], [9.894, 7.946, 12.366], [7.71, 4.572, 12.51], [2.542, 0.617, 9.558], [1.35, 4.02, 5.673], [1.508, 9.427, 13.054], [0.034, 3.964, 6.658], [1.197, 1.496, 9.664], [7.934, 9.395, 15.709], [3.249, 5.728, 5.903], [6.077, 6.374, 8.511], [7.47, 6.648, 5.684], [9.986, 6.345, 10.078], [10.205, 1.009, 10.286], [3.808, 7.034, 6.668], [5.624, 3.083, 11.103], [7.228, 3.675, 11.246], [5.039, 7.69, 5.839], [5.583, 9.423, 12.336], [1.242, 6.121, 12.04], [5.613, 9.844, 10.779], [6.033, 1.799, 10.271], [5.551, 6.422, 11.651], [6.71, 7.757, 7.944], [0.316, 5.029, 7.849], [6.666, 0.373, 10.004], [2.762, 9.491, 12.036], [4.504, 6.445, 8.041], [2.979, 3.756, 7.744], [8.088, 3.63, 13.75], [4.08, 9.531, 12.972], [9.048, 5.502, 12.299], [4.164, 3.02, 8.569], [10.15, 6.493, 11.679], [9.649, 10.388, 13.583], [4.05, 3.232, 5.421], [2.038, 6.068, 9.6], [5.555, 2.891, 6.005], [10.45, 9.489, 12.51], [9.461, 0.794, 8.852], [3.743, 1.508, 8.977], [9.966, 0.881, 7.322], [2.877, 0.294, 11.12], [0.534, 10.145, 7.009], [2.902, 4.169, 6.153], [2.411, 9.718, 8.749], [6.118, 6.326, 10.138], [6.595, 4.036, 5.493], [6.397, 5.526, 12.709], [0.008, 2.388, 7.045], [6.584, 10.184, 13.388], [5.855, 7.84, 12.35], [3.938, 6.039, 11.664], [2.674, 8.177, 11.098], [0.559, 6.25, 8.86], [9.084, 4.483, 6.092], [6.837, 10.399, 15.072], [1.488, 8.949, 7.663], [4.588, 3.794, 9.976], [8.576, 0.774, 6.512], [6.12, 1.372, 5.83], [6.996, 5.216, 7.793], [7.029, 0.372, 6.766], [2.512, 6.577, 11.063], [2.605, 8.134, 6.777], [6.599, 0.377, 8.391], [6.583, 7.89, 6.32], [6.09, 5.376, 18.185], [2.277, 8.583, 20.849], [6.408, 5.504, 24.571], [1.489, 0.256, 22.765], [6.221, 7.256, 20.719], [2.6, 9.002, 23.047], [9.443, 7.536, 17.719], [9.266, 3.754, 22.567], [10.228, 8.747, 19.97], [3.366, 7.183, 19.424], [9.563, 10.192, 17.88], [3.536, 3.884, 20.14], [3.966, 2.006, 24.536], [0.882, 9.088, 18.127], [0.013, 0.252, 24.152], [4.019, 0.256, 22.571], [9.214, 2.005, 24.527], [2.603, 2.005, 23.056], [7.85, 5.503, 23.044], [9.213, 5.508, 24.523], [6.409, 8.998, 24.572], [2.899, 2.154, 20.898], [1.157, 2.004, 24.579], [5.264, 0.25, 24.156], [4.016, 3.752, 22.572], [7.652, 8.705, 20.918], [1.452, 0.527, 18.779], [6.735, 3.751, 22.764], [8.398, 8.85, 19.009], [5.263, 7.25, 24.15], [1.307, 6.983, 18.777], [5.264, 3.752, 24.157], [7.852, 2.002, 23.049], [7.007, 10.22, 18.693], [2.442, 5.655, 20.818], [1.486, 3.754, 22.766], [7.49, 5.561, 21.007], [7.632, 2.271, 20.717], [9.263, 7.252, 22.56], [6.736, 0.252, 22.762], [10.118, 5.575, 20.288], [7.992, 0.232, 10.885], [8.695, 3.979, 20.4], [0.011, 3.753, 24.155], [9.677, 0.014, 15.898], [2.6, 5.505, 23.05], [1.155, 5.506, 24.573], [9.267, 0.257, 22.565], [7.739, 1.281, 14.999], [4.014, 7.251, 22.566], [6.408, 2.0, 24.576], [6.471, 1.659, 19.116], [4.676, 0.756, 18.785], [10.079, 3.089, 19.262], [0.868, 2.299, 18.113], [8.153, 4.868, 18.578], [2.964, 8.934, 18.189], [5.449, 10.233, 15.838], [4.853, 5.824, 20.075], [0.011, 7.253, 24.147], [6.893, 7.354, 18.746], [1.482, 7.254, 22.755], [3.966, 9.001, 24.522], [7.85, 9.002, 23.042], [10.024, 5.741, 18.19], [7.316, 2.254, 17.554], [6.734, 7.252, 22.754], [1.158, 9.0, 24.572], [0.598, 7.207, 20.837], [9.215, 9.004, 24.517], [3.964, 5.506, 24.527], [2.396, 3.551, 18.504], [4.502, 2.617, 15.852], [3.2, 0.077, 20.161], [5.041, 2.837, 12.538], [5.224, 9.24, 17.848], [4.79, 8.553, 20.047], [10.404, 1.869, 16.341], [5.294, 3.556, 19.068], [6.523, 4.804, 16.396], [8.331, 3.407, 16.119], [2.086, 3.057, 12.319], [4.496, 6.73, 17.725], [8.278, 6.826, 14.959], [2.959, 7.47, 15.186], [10.118, 4.693, 16.578], [8.162, 1.512, 12.68], [0.731, 9.303, 16.122]]}, "structure_after_r2SCAN": {"cell_angstrom": [10.5, 10.5, 30.0], "elements": "O O Si O O O O Si Si O O Si O O O Si O O Si Si Si O O Si O O O Si O O Si Si O O O O O Si Si O O O Si Si O O Si O O Si O O O O O O O O O Si O Si Si O O O O Si Si O O Si Hf O O O Hf Hf O O O Hf O Hf O Hf Hf O O Hf Hf O O O O Hf O O O O Hf Hf O Hf Hf O O O O O O O O O Hf Hf Hf Hf O O O O O Hf O O Hf O O O O Hf O O O Hf Hf O O O Hf O O O Cs Gd O Gd O O O O Gd Cs O Cs Cs O Gd O", "tags": "1000101110101100011011011111001100111011010100010001010111100101000010001122121211112122222221222112121221121122111212221221111111121222112212211111111111111111", "positions_angstrom": [[9.757, 1.995, 11.384], [0.514, 7.755, 8.219], [7.578, 5.099, 6.258], [5.448, 2.96, 7.612], [0.043, 9.992, 10.959], [6.96, 9.418, 6.04], [9.848, 7.834, 12.332], [7.654, 4.421, 12.426], [2.558, 0.604, 9.578], [1.35, 4.02, 5.673], [1.407, 9.404, 13.028], [0.034, 3.964, 6.658], [1.207, 1.475, 9.691], [7.557, 9.286, 15.594], [3.249, 5.728, 5.903], [6.077, 6.374, 8.511], [7.47, 6.648, 5.684], [9.954, 6.316, 10.038], [10.22, 0.956, 10.269], [3.808, 7.034, 6.668], [5.491, 2.932, 11.178], [7.125, 3.451, 11.225], [5.039, 7.69, 5.839], [5.485, 9.212, 12.213], [1.178, 5.984, 12.007], [5.53, 9.525, 10.62], [5.873, 1.474, 10.637], [5.517, 6.303, 11.618], [6.71, 7.757, 7.944], [0.316, 5.029, 7.849], [6.57, 0.168, 9.999], [2.649, 9.391, 11.994], [4.504, 6.445, 8.041], [2.979, 3.756, 7.744], [8.038, 3.502, 13.664], [3.99, 9.231, 12.861], [8.97, 5.37, 12.182], [4.164, 3.02, 8.569], [10.089, 6.384, 11.642], [9.462, 10.252, 13.477], [4.05, 3.232, 5.421], [2.024, 5.999, 9.568], [5.555, 2.891, 6.005], [10.357, 9.395, 12.455], [9.461, 0.794, 8.852], [3.743, 1.508, 8.977], [9.966, 0.881, 7.322], [2.874, 0.224, 11.129], [0.534, 10.145, 7.009], [2.902, 4.169, 6.153], [2.411, 9.718, 8.749], [6.121, 6.258, 10.118], [6.595, 4.036, 5.493], [6.32, 5.33, 12.618], [0.008, 2.388, 7.045], [6.404, 10.106, 13.21], [5.918, 7.675, 12.357], [3.89, 6.028, 11.61], [2.446, 8.106, 11.033], [0.559, 6.25, 8.86], [9.084, 4.483, 6.092], [6.538, 10.332, 14.896], [1.488, 8.949, 7.663], [4.638, 3.704, 9.973], [8.576, 0.774, 6.512], [6.12, 1.372, 5.83], [6.996, 5.216, 7.793], [7.029, 0.372, 6.766], [2.443, 6.502, 11.045], [2.605, 8.134, 6.777], [6.599, 0.377, 8.391], [6.583, 7.89, 6.32], [5.718, 5.245, 17.892], [1.859, 8.428, 20.5], [5.996, 5.368, 24.211], [1.077, 0.12, 22.405], [5.834, 7.119, 20.382], [2.188, 8.866, 22.687], [9.058, 7.402, 17.434], [8.854, 3.618, 22.207], [9.82, 8.581, 19.675], [2.981, 7.043, 19.123], [9.199, 10.078, 17.664], [3.174, 3.767, 19.842], [3.554, 1.87, 24.176], [0.511, 8.97, 17.885], [-0.398, 0.116, 23.792], [3.607, 0.12, 22.211], [8.803, 1.869, 24.167], [2.191, 1.869, 22.696], [7.438, 5.367, 22.683], [8.801, 5.372, 24.163], [5.998, 8.862, 24.212], [2.5, 2.04, 20.565], [0.745, 1.868, 24.219], [4.853, 0.114, 23.796], [3.605, 3.616, 22.212], [7.252, 8.559, 20.583], [1.082, 0.388, 18.487], [6.324, 3.615, 22.404], [8.01, 8.717, 18.695], [4.851, 7.114, 23.79], [0.92, 6.853, 18.472], [4.852, 3.616, 23.797], [7.44, 1.866, 22.689], [6.613, 10.085, 18.425], [2.05, 5.513, 20.486], [1.074, 3.618, 22.406], [7.087, 5.41, 20.638], [7.235, 2.146, 20.406], [8.852, 7.116, 22.2], [6.324, 0.116, 22.402], [9.726, 5.423, 19.977], [7.93, -0.022, 10.793], [8.309, 3.833, 20.063], [-0.401, 3.617, 23.795], [9.324, -0.095, 15.709], [2.188, 5.369, 22.69], [0.744, 5.37, 24.213], [8.856, 0.121, 22.204], [7.515, 1.158, 14.838], [3.602, 7.115, 22.206], [5.997, 1.864, 24.216], [6.056, 1.501, 18.842], [4.283, 0.627, 18.43], [9.694, 2.924, 18.958], [0.537, 2.174, 17.859], [7.826, 4.708, 18.201], [2.579, 8.777, 17.882], [5.095, 10.248, 15.55], [4.461, 5.695, 19.766], [-0.401, 7.117, 23.787], [6.504, 7.211, 18.416], [1.071, 7.118, 22.395], [3.554, 8.865, 24.162], [7.438, 8.866, 22.682], [9.697, 5.637, 17.911], [6.898, 2.111, 17.307], [6.322, 7.116, 22.394], [0.746, 8.864, 24.212], [0.193, 7.058, 20.526], [8.803, 8.868, 24.157], [3.552, 5.37, 24.167], [2.048, 3.431, 18.203], [4.152, 2.535, 15.681], [2.838, -0.06, 19.857], [4.782, 2.89, 12.564], [4.837, 9.099, 17.49], [4.399, 8.401, 19.732], [10.087, 1.738, 16.116], [4.931, 3.431, 18.786], [6.152, 4.711, 16.11], [8.041, 3.325, 15.987], [1.814, 2.933, 12.565], [4.1, 6.558, 17.423], [7.974, 6.754, 14.765], [2.307, 7.032, 15.091], [9.944, 4.584, 16.334], [7.979, 1.373, 12.543], [0.343, 9.151, 15.903]]}, "run_times": ["melt and quench of 2 cells with the learned potential PET-MAD, 64 runs (160 atoms): 2,176 to 5,678 s each on 4 vCPUs (AMD EPYC, Intel Xeon).", "r²SCAN relaxation in VASP, 126 runs (160 atoms): 1,190 to 7,216 s each on 16 vCPUs (AMD EPYC, Intel Xeon).", "HSE06 single point in VASP, 4 runs (160 atoms): 1,273 to 1,780 s each on 16 vCPUs (AMD EPYC, Intel Xeon)."]}